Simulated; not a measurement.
{"material": "amorphous Zn₅₁Sn₂₈Ga₂₁ oxide", "nominal_atomic_percent": {"Ga": 8.81, "O": 58.07, "Sn": 11.74, "Zn": 21.38}, "how_its_cells_were_made": "The learned potential PET-MAD-S 1.6 cooled 6 melts of about 99 atoms (starting temperature 3200 to 3900 K) at 71 to 85 K/ps, with its pressure corrected to DFT's, to 45% of their starting temperature, and then to 300 K in a few ps. VASP, in r²SCAN+rVV10 without spin, then relaxed each glass's atoms and volume at 0 K. Springs kept the hot anions from pairing. So fast a quench leaves more disorder than a real glass has, and the composition may really crystallise or unmix.", "cell": "Number 2 of 6. One cell's values scatter about the glass's.", "atoms_in_the_cell": {"Ga": 10, "O": 58, "Sn": 11, "Zn": 21}, "structure": {"method": "A learned potential's quench, last relaxed in r²SCAN+rVV10 by our DFT code.", "cubic_cell_side_angstrom": 10.767, "positions_angstrom": {"Ga": [[8.23, 6.51, 3.67], [2.28, 8.37, 4.72], [3.65, 3.57, 3.34], [0.95, 3.5, 1.73], [6.82, 5.73, 6.3], [8.95, 10.43, 4.68], [9.52, 8.11, 10.18], [5.14, 4.01, 8.53], [3.11, 0.31, 5.11], [1.91, 0.69, 8.03]], "O": [[5.82, 2.55, 7.59], [9.58, 2.03, 7.61], [9.67, 1.4, 10.4], [7.58, 5.88, 2.05], [5.18, 5.14, 6.8], [2.71, 5.43, 10.66], [4.68, 7.3, 0.52], [6.64, 8.95, 0.86], [6.01, 0.46, 9.73], [7.01, 0.95, 1.32], [1.44, 2.25, 8.97], [7.09, 10.47, 4.03], [0.24, 7.47, 9.31], [0.58, 4.03, 10.72], [8.77, 8.21, 3.29], [1.04, 8.57, 6.1], [3.9, 0.03, 1.3], [7.97, 4.31, 6.87], [3.35, 6.79, 4.91], [3.29, 4.25, 8.22], [6.57, 2.88, 4.92], [1.22, 5.65, 6.05], [5.18, 2.42, 2.42], [1.86, 1.08, 6.25], [3.58, 9.33, 5.72], [3.3, 3.83, 5.34], [2.07, 4.48, 2.91], [5.28, 8.54, 3.32], [7.45, 0.54, 7.17], [8.05, 3.02, 2.56], [2.52, 2.45, 1.05], [10.07, 4.81, 8.39], [9.42, 9.49, 0.69], [0.03, 3.66, 4.98], [4.55, 2.9, 10.1], [3.17, 7.12, 8.02], [0.56, 10.32, 8.61], [6.72, 6.49, 4.69], [7.79, 6.77, 7.48], [2.84, 1.84, 3.78], [4.86, 4.92, 3.06], [0.33, 1.88, 2.37], [1.2, 9.95, 1.19], [9.61, 6.14, 4.89], [8.57, 9.36, 9.03], [10.51, 7.09, 1.07], [8.8, 1.53, 4.82], [5.78, 9.25, 7.13], [10.37, 10.23, 3.61], [3.58, 10.69, 8.32], [9.02, 9.38, 6.19], [10.31, 4.63, 2.5], [8.31, 6.7, 10.34], [4.83, 0.85, 5.74], [0.95, 7.51, 3.56], [8.6, 3.89, 10.37], [6.18, 5.2, 9.43], [2.42, 10.04, 3.69]], "Sn": [[8.12, 5.31, 8.9], [2.07, 0.67, 2.23], [10.24, 2.98, 9.29], [7.87, 2.34, 6.48], [0.69, 5.5, 4.02], [6.84, 1.6, 3.37], [5.51, 0.47, 7.76], [2.6, 3.54, 10.06], [10.56, 8.77, 2.27], [3.18, 5.59, 6.55], [5.12, 1.4, 0.55]], "Zn": [[9.43, 10.76, 7.86], [1.63, 2.72, 5.34], [6.53, 4.33, 2.52], [4.66, 9.0, 1.39], [4.86, 2.87, 5.85], [9.25, 5.44, 1.05], [10.19, 4.8, 6.49], [10.14, 7.97, 5.45], [3.88, 8.81, 7.54], [7.12, 9.03, 2.65], [4.88, 6.7, 3.71], [0.06, 10.64, 10.55], [3.88, 6.66, 9.76], [7.6, 8.69, 7.47], [7.57, 10.23, 10.54], [1.01, 8.37, 7.92], [8.42, 2.27, 0.79], [6.56, 7.0, 0.48], [9.8, 2.71, 3.58], [5.46, 9.47, 5.06], [1.02, 6.25, 10.61]]}}, "density": {"method": "The volume that VASP's r²SCAN+rVV10 gave after the learned potential's quench.", "known_error": "It was 4% from the measured density (root mean square) in 45 oxide glasses and dense films.", "g_per_cm3": 5.73}, "thermal_conductivity": {"method": "Calculated by the harmonic theory of Allen and Feldman, in r²SCAN+rVV10 without spin, by our plane-wave PAW DFT code. That relaxed the cell's atoms again at its volume, to 0.003 eV/Å, and found its force constants by perturbation theory, at 500 eV and Γ. They were interpolated to 4×4×4 wavevectors, with the long-ranged forces of the Born charges. A mode's diffusivity sums its couplings to the others by the heat flux, and we gave that sum's delta function a Gaussian's standard deviation of 1 meV, which is four spacings of the lower half of the modes. The modes have Bose–Einstein statistics, and the structure is frozen at every temperature. Anharmonicity, the long free paths of sound waves, any electrons' heat and a film's interfaces are left out.", "known_error": "It usually reads low, and it failed its check on films. For about 55 bulk oxide glasses at room temperature, it gave a median 0.8 of the measured value, and 0.65 to 1.1 for eight in ten. About a quarter of those were measured as diffusivities, which we multiplied by our own heat capacities. For 19 oxide and nitride films the median was 0.8 too, but that range was 0.5 to 1.6, and it predicted the changes between one laboratory's films no better than assuming none. In–Zn and In–Ga–Zn oxides read 0.45 to 0.75, and no oxide of Hf or Zr could be checked. Other temperatures are nearly unchecked, and the cold values can be much lower still, as Si₃N₄'s was at 100 K.", "at_300_k_w_per_m_k": 0.787, "along_x_y_and_z_at_300_k_w_per_m_k": [0.77, 0.829, 0.762], "by_temperature_w_per_m_k": {"100 K": 0.452, "150 K": 0.587, "200 K": 0.679, "250 K": 0.743, "300 K": 0.787, "400 K": 0.841, "500 K": 0.871, "600 K": 0.888}}, "dielectric_response": {"method": "Perturbation theory in r²SCAN+rVV10 by our DFT code, on a shifted 2×2×2 mesh, with the ions' part from the harmonic modes at Γ. One soft mode can dominate that part in a cell.", "known_error": "These weren't themselves checked against measurements. In 356 oxide cells both constants were a median 2% above those of a method in VASP, whose static constant erred by about 25% against measured oxides. That one was 1.6 to 1.8 times too high for five of nine films with much La or Zr, and only 0.4 to 0.6 of the four highest measured constants, those of Nb₂O₅, SrTa₂O₆, LaLuO₃ and a bismuth borate.", "electronic_dielectric_constant": 4.01, "static_dielectric_constant": 13.0, "mean_born_charges_e": {"Ga": 2.92, "O": -2.02, "Sn": 3.98, "Zn": 2.11}}, "run_times": ["r²SCAN+rVV10 relaxation, perturbation theory with a field and Allen–Feldman sums in our DFT code (100 atoms): 774 s on 16 vCPUs (AMD EPYC)."]}